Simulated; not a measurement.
{"series": "A metal's adatom takes a ligand from the terrace and desorbs (the metal and its face: Nb on Nb(110); the element that it takes: F; the atoms of that element that it already has: 2; the atoms of that element on the cell's terrace: 4)", "what_changes": "its other ligands, which are O atoms", "about": "These values are gathered from the members' own records, and the series may have further members that aren't given here. A pair of members is compared in the methods that have both. The methods disagree on it if two put it in opposite orders, each by more than any stated margin, and it's otherwise too close to tell if one is within that margin. Signs are counted likewise. A percentage is null where the mean size is within the margin. Agreement between methods doesn't show that they're right.", "quantities": [{"quantity": "the barrier to the ligand's uptake, from the lowest earlier minimum, in eV", "methods_and_checks": ["Plane-wave PAW DFT on slabs in the DFT code, with no zero-point terms. A learned potential proposed the structures, r²SCAN+rVV10 converged them, and any other method is a single point on those. This sort of step hasn't been checked against measurements. In a related check of 14 measured bonds of H, O, Cl and I atoms to metals, r²SCAN+rVV10 overbound by a mean 12% (28% in the four with a halogen), where RPBE erred by 5%. RPBE has no dispersion term, so can put a state that dispersion binds, as it does a large adsorbed molecule, far too high. The methods' agreement is therefore also counted without it. Each member's path starts from just one arrangement. So a difference of several tenths of an eV, or as much as a barrier itself, may only reflect the side from which the ligand comes, or a missed path."], "members": [{"member": "0", "note": "Its own record lists a doubt. It counts from a form of the surface 0.11 eV below the prepared one. The barrier counts from before a move of 1.9 Å to the path's start, whose own saddle wasn't located. ", "r²SCAN+rVV10": 0.85, "rev-vdW-DF2": 0.8, "RPBE": 0.79}, {"member": "1", "note": "Its own record lists a doubt. It counts from a form of the surface 0.19 eV below the prepared one. Its path ends 0.37 eV above the lowest adsorbed product found.", "r²SCAN+rVV10": 0.69, "rev-vdW-DF2": 0.61, "RPBE": 0.74}], "agreement": {"margin": 0.03, "all methods but RPBE": {"on_each_member's_sign": {"agree": 2, "disagree": 0}, "on_each_pair's_order": {"agree": 1, "disagree": 0}}, "all methods": {"on_each_member's_sign": {"agree": 2, "disagree": 0}, "on_each_pair's_order": {"agree": 1, "disagree": 0}}, "rev-vdW-DF2 against r²SCAN+rVV10": {"on_each_member's_sign": {"agree": 2, "disagree": 0}, "on_each_pair's_order": {"agree": 1, "disagree": 0}, "mean_difference": -0.065, "mean_absolute_difference_as_percent_of_the_mean_size": 8.4, "mean_absolute_difference_in_changes_between_members_as_percent_of_their_mean_size": 18.8}, "RPBE against r²SCAN+rVV10": {"on_each_member's_sign": {"agree": 2, "disagree": 0}, "on_each_pair's_order": {"agree": 1, "disagree": 0}, "mean_difference": -0.005, "mean_absolute_difference_as_percent_of_the_mean_size": 7.1, "mean_absolute_difference_in_changes_between_members_as_percent_of_their_mean_size": 68.7}}}, {"quantity": "the reaction energy of the ligand's uptake, to the lowest adsorbed product found, in eV", "methods_and_checks": ["Plane-wave PAW DFT on slabs in the DFT code, with no zero-point terms. A learned potential proposed the structures, r²SCAN+rVV10 converged them, and any other method is a single point on those. This sort of step hasn't been checked against measurements. In a related check of 14 measured bonds of H, O, Cl and I atoms to metals, r²SCAN+rVV10 overbound by a mean 12% (28% in the four with a halogen), where RPBE erred by 5%. RPBE has no dispersion term, so can put a state that dispersion binds, as it does a large adsorbed molecule, far too high. The methods' agreement is therefore also counted without it."], "members": [{"member": "0", "note": "Its own record lists a doubt. It counts from a form of the surface 0.11 eV below the prepared one.", "r²SCAN+rVV10": 0.76, "rev-vdW-DF2": 0.68, "RPBE": 0.63}, {"member": "1", "note": "Its own record lists a doubt. It counts from a form of the surface 0.19 eV below the prepared one.", "r²SCAN+rVV10": 0.28, "rev-vdW-DF2": 0.23}]}, {"quantity": "the desorption energy of the lowest adsorbed product found, in eV", "methods_and_checks": ["Plane-wave PAW DFT on slabs in the DFT code, with no zero-point terms. A learned potential proposed the structures, r²SCAN+rVV10 converged them, and any other method is a single point on those. This sort of step hasn't been checked against measurements. In a related check of 14 measured bonds of H, O, Cl and I atoms to metals, r²SCAN+rVV10 overbound by a mean 12% (28% in the four with a halogen), where RPBE erred by 5%. RPBE has no dispersion term, so can put a state that dispersion binds, as it does a large adsorbed molecule, far too high. The methods' agreement is therefore also counted without it."], "members": [{"member": "0", "note": "Its own record lists a doubt.", "r²SCAN+rVV10": 3.92, "rev-vdW-DF2": 3.63, "RPBE": 2.39}, {"member": "1", "note": "Its own record lists a doubt.", "r²SCAN+rVV10": 3.81, "rev-vdW-DF2": 3.14, "RPBE": 1.62}], "agreement": {"margin": 0.03, "all methods but RPBE": {"on_each_member's_sign": {"agree": 2, "disagree": 0}, "on_each_pair's_order": {"agree": 1, "disagree": 0}}, "all methods": {"on_each_member's_sign": {"agree": 2, "disagree": 0}, "on_each_pair's_order": {"agree": 1, "disagree": 0}}, "rev-vdW-DF2 against r²SCAN+rVV10": {"on_each_member's_sign": {"agree": 2, "disagree": 0}, "on_each_pair's_order": {"agree": 1, "disagree": 0}, "mean_difference": -0.48, "mean_absolute_difference_as_percent_of_the_mean_size": 12.4, "mean_absolute_difference_in_changes_between_members_as_percent_of_their_mean_size": 345.5}, "RPBE against r²SCAN+rVV10": {"on_each_member's_sign": {"agree": 2, "disagree": 0}, "on_each_pair's_order": {"agree": 1, "disagree": 0}, "mean_difference": -1.86, "mean_absolute_difference_as_percent_of_the_mean_size": 48.1, "mean_absolute_difference_in_changes_between_members_as_percent_of_their_mean_size": 600.0}}}, {"quantity": "the reaction energy, to the product in the gas, in eV", "methods_and_checks": ["Plane-wave PAW DFT on slabs in the DFT code, with no zero-point terms. A learned potential proposed the structures, r²SCAN+rVV10 converged them, and any other method is a single point on those. This sort of step hasn't been checked against measurements. In a related check of 14 measured bonds of H, O, Cl and I atoms to metals, r²SCAN+rVV10 overbound by a mean 12% (28% in the four with a halogen), where RPBE erred by 5%. RPBE has no dispersion term, so can put a state that dispersion binds, as it does a large adsorbed molecule, far too high. The methods' agreement is therefore also counted without it."], "members": [{"member": "0", "note": "Its own record lists a doubt. It counts from a form of the surface 0.11 eV below the prepared one.", "r²SCAN+rVV10": 4.68, "rev-vdW-DF2": 4.31, "RPBE": 3.02}, {"member": "1", "note": "Its own record lists a doubt. It counts from a form of the surface 0.19 eV below the prepared one.", "r²SCAN+rVV10": 4.09, "rev-vdW-DF2": 3.37, "RPBE": 2.03}], "agreement": {"margin": 0.03, "all methods but RPBE": {"on_each_member's_sign": {"agree": 2, "disagree": 0}, "on_each_pair's_order": {"agree": 1, "disagree": 0}}, "all methods": {"on_each_member's_sign": {"agree": 2, "disagree": 0}, "on_each_pair's_order": {"agree": 1, "disagree": 0}}, "rev-vdW-DF2 against r²SCAN+rVV10": {"on_each_member's_sign": {"agree": 2, "disagree": 0}, "on_each_pair's_order": {"agree": 1, "disagree": 0}, "mean_difference": -0.545, "mean_absolute_difference_as_percent_of_the_mean_size": 12.4, "mean_absolute_difference_in_changes_between_members_as_percent_of_their_mean_size": 59.3}, "RPBE against r²SCAN+rVV10": {"on_each_member's_sign": {"agree": 2, "disagree": 0}, "on_each_pair's_order": {"agree": 1, "disagree": 0}, "mean_difference": -1.86, "mean_absolute_difference_as_percent_of_the_mean_size": 42.4, "mean_absolute_difference_in_changes_between_members_as_percent_of_their_mean_size": 67.8}}}]}